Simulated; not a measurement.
{"formula": "K2Sn2S5", "space_group": "C2/c", "property": "relaxed structure and ground state", "method": {"name": "PBE", "program": "VASP 6.6.1", "in_general": "The crystal is relaxed with density functional theory in VASP, a plane-wave PAW code, using PBE, a GGA functional, with spin. DFT starts from a learned potential's guess (PET-MAD or PET-OMat) where that lies near the starting structure, and from the starting structure too where the guess goes far. A few collinear magnetic orders are tried wherever a moment survives, and the relaxation keeps the starting symmetry unless such an order lowers it. All this is at 0 K, for perfectly ordered crystals, without zero-point energy, spin–orbit coupling, a Hubbard U or long-range dispersion forces. VASP gives the energies, forces and stresses, and our own optimiser moves the atoms and the cell, with the stress corrected for the finite cutoff."}, "values": {"volume_Å3_per_atom": 27.92, "density_g_per_cm3": 3.15, "formation_energy_eV_per_atom": -0.765, "band_gap_eV": 1.39, "least_direct_gap_eV": 1.62, "magnetic_order": "none"}, "structure": {"cell": {"a": 11.261, "b": 8.012, "c": 11.719, "beta": 108.1}, "sites": [["K", "8f", 0.2176, 0.1665, 0.3159], ["Sn", "8f", 0.0944, 0.3454, 0.9427], ["S", "4e", 0, 0.8122, 0.25], ["S", "8f", 0.0154, 0.3675, 0.1163], ["S", "8f", 0.1959, 0.0538, 0.0364]], "relaxed_in": "PBE", "starting_structure": "a calculated one from the Materials Project", "before_relaxation": {"space_group": "C2/c", "cell": {"a": 11.124, "b": 7.84, "c": 11.684, "beta": 108.38}, "sites": [["K", "8f", 0.2193, 0.165, 0.3168], ["Sn", "8f", 0.0939, 0.3439, 0.9422], ["S", "4e", 0, 0.8164, 0.25], ["S", "8f", 0.0191, 0.3687, 0.1175], ["S", "8f", 0.1964, 0.0512, 0.0379]]}}, "notes_on_the_results": {"notes": ["Relaxed K₂Sn₂S₅: space group C2/c, 18 atoms in the primitive cell, 27.92 Å³ per atom, 3.15 g/cm³", "Neighbours: K has 8 S at 3.15 to 3.73 Å [1 more S at 4.05 Å]. Sn has 5 S at 2.43 to 2.68 Å [SnS₅ trigonal bipyramid]. S1 has 2 Sn at 2.52 Å (120° apart) and 4 K (2 at 3.67 and 2 at 3.69 Å). S2 has 2 Sn at 2.47 and 2.60 Å (96° apart) and 3 K (1 at 3.15, 1 at 3.38 and 1 at 3.73 Å). S3 has 2 Sn at 2.43 and 2.68 Å (92° apart) and 3 K (1 at 3.20, 1 at 3.33 and 1 at 3.54 Å). The shortest Sn–Sn distance is 3.67 Å and K–Sn 3.92 Å.", "Formation energy: −0.765 eV per atom, from bcc K (space group Im-3m), grey Sn (space group Fd-3m) and orthorhombic S₈ (space group Fddd).", "Magnetism: no moments survive from a start with parallel spins.", "Band gap (PBE): 1.39 eV, indirect, from the zone-boundary point k = (1, 0, 0) to Γ. The least direct gap is 1.62 eV, at Γ. Here k is in the reciprocal axes of the conventional cell."]}, "run_times": {"this_calculation": ["VASP, PBE single point, 2 runs (18 atoms): 45 s (15 k-points, spin-polarised, light settings) and 66 s (48 k-points) on 32 vCPUs.", "The learned potential PET-OMat, finite-difference Hessian to precondition DFT's relaxation (18 atoms): 7 s on 4 vCPUs (AMD EPYC).", "VASP, PBE relaxation (18 atoms, 15 k-points, 4 steps): 1.9 min on 32 vCPUs (AMD EPYC).", "VASP, PBE single point with band energies (18 atoms, 24 k-points, bands at 80 k-points): 3.9 min on 32 vCPUs (AMD EPYC).", "Together these used 4.1 vCPU-hours."]}}